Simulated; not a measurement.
{"formula": "YCuAs2", "space_group": "I4/mmm", "property": "orbital make-up of the electronic states", "method": {"name": "r²SCAN, with Löwdin's projections of the states", "program": "our DFT code", "known_error": "In our tests on 61 crystals, our DFT code and VASP agreed within 0.05 eV on a centre and 1 point on a share nine times in ten, but another choice of orbitals often changes a share by 10 to 60% of itself, and typically moves a centre by 0.1 eV, or by 0.3 for an early metal's d and 0.7 for a metal's p."}, "notes": ["Our DFT code projects the states on free atoms' orbitals, made orthogonal by Löwdin's method, and our own script averages over energy, so counts and shares are approximate.", "A shell's centre is the mean energy of the middle 80% of its filled states, over all its element's atoms, and its marks are the means around their 10% and 90% points. Its count includes its share of the bonds, so a formally empty shell has one too.", "Energies are from the Fermi level, and states are counted down to −12 eV, or −17 for Y 4d, As 4s and As 4p. A shell may have gaps between its marks, so its centre is a mean and needn't be a level. Weight in a distant band can pull a mark far out, and the centre too.", "Densities of states are of both spins, and are converged to about 5%, except beside narrow peaks and in dips. Those at the Fermi level are averaged over about 0.1 eV, so beside a steep edge they take in its tail.", "The rest of the states lies in shells that aren't named, such as most elements' outer s, or in no orbital, as between the atoms. Most metals' empty p shells aren't projected on, so their neighbours' counts and shares take in part of that weight.", "The d shell of Y is wide enough to take in part of the neighbours' states, so its weight in the filled states and at the Fermi level can be too high."], "caution": "The crystal's structure or ground state is in some doubt; see the notes after the results.", "structure": {"cell": {"a": 3.88, "c": 19.921}, "sites": [["Y", "4e", 0, 0, 0.1182], ["Cu", "4d", 0, 0.5, 0.25], ["As", "4c", 0, 0.5, 0], ["As", "4e", 0, 0, 0.3285]], "relaxed_in": "r²SCAN", "starting_structure": "a calculated one from the Alexandria database"}, "values": {"filled_shells": {"Y 4d": {"electrons_per_atom": 2.1, "centre_eV": null, "lower_mark_eV": null, "upper_mark_eV": -0.8}, "Cu 3d": {"electrons_per_atom": 9.7, "centre_eV": -3.03, "lower_mark_eV": -4.3, "upper_mark_eV": -1.6}, "As 4s": {"electrons_per_atom": 1.6, "centre_eV": -11.1, "lower_mark_eV": -12.8, "upper_mark_eV": -6.1}, "As 4p": {"electrons_per_atom": 3.8, "centre_eV": -3.29, "lower_mark_eV": -6.1, "upper_mark_eV": -0.9}}, "states_at_the_fermi_level_per_eV_per_atom": 0.19, "mean_states_per_eV_per_atom_in_ranges_from_the_fermi_level": {"−1.5 to 0 eV": 0.52, "−0.3 to 0 eV": 0.21, "0 to 0.3 eV": 0.17, "0 to 1.5 eV": 0.16}, "shares_at_the_fermi_level_percent": {"As 4p": 63, "Y 4d": 16, "Cu 3d": 12, "As 4s": 5, "the rest": 3}, "states_at_the_fermi_level_per_eV_per_atom_of_its_element": {"Y 4d": 0.12, "Cu 3d": 0.093, "As 4s": 0.019, "As 4p": 0.23}}, "ground_state": {"method": "r²SCAN", "program": "our DFT code", "energy_above_hull_meV_per_atom": 17, "magnetic_order": "none"}, "notes_on_the_results": {"notes": ["Part of Y 4d lies far down, among the s bands, which pull its lower mark down to −10.0 eV, and can pull its centre too, which comes out at −3.27 eV, so neither is given as a value.", "Within 1.5 eV of the Fermi level the density of states, per eV and atom and averaged over about 0.1 eV, is highest (0.76) at the lower end of that range. Within 1.5 eV of the Fermi level it is lowest (0.091) at +0.55 eV.", "The remaining notes are on the crystal's structure and ground state.", "The crystal lies 17 meV per atom above another structure of this formula, a measured one (COD 8100824) in space group P4/nmm."]}, "run_times": {"this_property": ["Our DFT code, r²SCAN single point with density of states (8 atoms, 9×9×9 k-mesh, 17×17×17 k-mesh for the density of states): 23 s on 16 vCPUs (AMD EPYC)."]}}